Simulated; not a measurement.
{"property": "hyperfine couplings of a paramagnetic defect, as ESR and ENDOR would see them", "host": "orthorhombic Si₂N₂O", "formula": "Si2N2O", "defect": "F on a site of O next to P on a site of Si", "symbol": "F_O–P_Si", "charge": 1, "spin_S": "1/2", "method": "Every coupling is calculated by DFT, and not measured, in the plane-wave PAW program VASP 6.6.1 (a patched build), with the tensors as in Szász, Hornos, Marsman and Gali (Phys. Rev. B 88, 075202). Each is under its method's name: the screened hybrid HSE06; DD-PBE0, an unscreened hybrid with a share of 1/ε∞ = 0.311 of exact exchange (with ε∞ from r²SCAN in our DFT code); the meta-GGA r²SCAN; or the GGA PBEsol. With less exact exchange a trapped carrier tends to spread further. The cell has 160 sites, on r²SCAN's lattice from our DFT code, with the Γ point alone, a cutoff of 400 eV and the PAW files F, N, O, P_GW and Si_GW. The starting structure and the spin came from an earlier search over sites, shapes and spins, in r²SCAN and HSE06 in our DFT code. HSE06 relaxed it at that spin, aiming at forces under 0.05 eV/Å. Each method was then made self-consistent at that one structure and spin, from HSE06's orbitals. The contact term includes VASP's perturbative term for the core's polarisation at F, N and O, which VASP finds with a GGA's potential in every method. It leaves out the frozen core's polarisation at P and Si. The calculation is scalar-relativistic, with no spin–orbit coupling, and so has no g shift and no orbital term. It has no vibrations either. Nuclear spins, moments and abundances are from EasySpin's table, after Stone (IAEA INDC(NDS)-0658 and 0650).", "lab_check": "For nuclei other than transition-metal guests' own, the method passed its check against 73 measured couplings of 45 centres: HSE06's median error in a coupling's size was 7%, with 65 within 30%. DD-PBE0's was 7%, r²SCAN's 10% and PBEsol's 19%. HSE06's median error in 16 measured quadrupole couplings' sizes was 8%, and 58 of 71 centres had the point group of their source's model. Signs weren't checked, and many of the measured values were read from abstracts or from others' tables. Another 8 measured centres have no finished calculation.", "known_error": "In tests in HSE06 on a few centres, the largest coupling of the atom with the most spin changed by up to 7% in a cell twice as large (5 centres, in SiC, AlN, Si₃N₄ and HfO₂), by up to 3% with a higher cutoff and finer grids (9 centres), and by under 1% when relaxed further (10). In the first two of those tests, weaker couplings changed by up to 11% and 6%. All of those were at the Γ point. For five more centres in smaller cells of InGaZnO₄, In₂O₃ and ZnO, three of them at a mean-value point, the higher cutoff and finer grids changed none by over 4%. In narrower gaps the spin reaches further, and the errors are larger: for Se⁺ in Si, in PBEsol, 512 sites on a mesh changed the nearest Si's coupling by about 20%, and a weaker one by over a factor of two. Each PAW file was tested on a few small radicals or free ions, against all-electron X2C in PySCF in the same functional, with the coupling's operator by our own code. Each isotope below has VASP's error in a for the worst test with s-like spin, and for the worst with pure p or d spin, whose a comes from polarisation alone, where there was such a test. Those errors are percentages of the all-electron HSE06 value, and a positive one lies on the side away from zero. With p or d spin, much of r²SCAN's and PBEsol's difference from HSE06 in a is this error in the core's treatment, so b and the atoms' spins compare the functionals more fairly. The field gradients weren't tested in that way. Quadrupole couplings of B, Zn, Ga, Ge and In may be somewhat off. Searching 61 defects again, with three times the random moves, found a lower state at 7 of their 183 stable charges (4%).", "definitions": "Couplings are for H = S·A·I, with the state's whole spin S, and include the sign of the isotope's magnetic moment. The isotropic part a is the contact term. The axial part b is half of the dipolar principal value of largest size, so an axial tensor has a + 2b along its axis and a − b across it. At g = 2, 28.0 MHz splits a line by 1 mT. Vzz is the electric field gradient's principal value of largest size, and η is |Vxx − Vyy|/|Vzz|. In the methods other than HSE06, b and Vzz are from the principal values whose axes lie nearest to HSE06's. An atom's spin is the net spin, in electrons, of all the space that is nearer to it than to any other atom, so a vacancy's is shared among its neighbours. The parts by angular momentum are those within its PAW sphere, which misses much of a diffuse orbital and can take in some of a neighbour's. Places are in Å from the defect's middle. They and the axes are in the Cartesian frame of the primitive cell below. A small v is a vacancy.", "structure_in_HSE06": {"in_words": "One F lies on a 2-fold site of O, with 1 Si at 1.60 Å. One P lies between the sites, with 3 N at 1.64 to 1.65 Å. A 4-fold site of Si is empty, 1.76 Å from the F and 1.11 Å from the P. Those two atoms are 2.86 Å apart.", "atoms_as_element_x_y_z_spin": ["F 1.50 0.29 0.20 0.00", "P -1.29 -0.23 -0.13 0.53", "Si 3.04 -0.05 -0.07 0.00", "N -1.16 1.17 0.70 0.13", "N -0.74 -1.54 0.68 0.10", "N -0.72 -0.20 -1.68 0.13"]}, "spin_on_all_atoms_by_element": {"HSE06": {"F": 0.0, "N": 0.38, "O": 0.06, "P": 0.53, "Si": 0.03}, "DD-PBE0": {"F": 0.0, "N": 0.38, "O": 0.06, "P": 0.54, "Si": 0.02}, "r²SCAN": {"F": 0.0, "N": 0.39, "O": 0.06, "P": 0.53, "Si": 0.02}, "PBEsol": {"F": 0.0, "N": 0.4, "O": 0.07, "P": 0.5, "Si": 0.03}}, "isotopes": {"³¹P": {"I": "1/2", "γ/2π_MHz/T": 17.251, "natural_abundance_percent": 100.0, "tests_on_radicals": {"with s-like spin": {"all_electron_a_in_HSE06_MHz": 1159, "VASP's_error_percent": {"HSE06": 2, "r²SCAN": -4, "PBEsol": 3}}, "with pure p spin": {"all_electron_a_in_HSE06_MHz": 131, "VASP's_error_percent": {"HSE06": 14, "r²SCAN": -21, "PBEsol": 31}}, "VASP's_error_in_b_in_HSE06_percent": -1}}, "¹⁹F": {"I": "1/2", "γ/2π_MHz/T": 40.078, "natural_abundance_percent": 100.0, "tests_on_radicals": {"with s-like spin": {"all_electron_a_in_HSE06_MHz": 999, "VASP's_error_percent": {"HSE06": -1, "r²SCAN": 7, "PBEsol": 0}}, "with pure p spin": {"all_electron_a_in_HSE06_MHz": 153, "VASP's_error_percent": {"HSE06": 32, "r²SCAN": 205, "PBEsol": 59}}, "VASP's_error_in_b_in_HSE06_percent": 1}}, "¹⁴N": {"I": "1", "γ/2π_MHz/T": 3.078, "Q_barn": 0.02044, "natural_abundance_percent": 99.632, "tests_on_radicals": {"with s-like spin": {"all_electron_a_in_HSE06_MHz": 127, "VASP's_error_percent": {"HSE06": 2, "r²SCAN": 13, "PBEsol": 5}}, "with pure p spin": {"all_electron_a_in_HSE06_MHz": 26.2, "VASP's_error_percent": {"HSE06": 6, "r²SCAN": 67, "PBEsol": 22}}, "VASP's_error_in_b_in_HSE06_percent": 3}}, "²⁹Si": {"I": "1/2", "γ/2π_MHz/T": -8.465, "natural_abundance_percent": 4.6832, "tests_on_radicals": {"with s-like spin": {"all_electron_a_in_HSE06_MHz": -416, "VASP's_error_percent": {"HSE06": 1, "r²SCAN": -5, "PBEsol": 2}}, "with pure p spin": {"all_electron_a_in_HSE06_MHz": -145, "VASP's_error_percent": {"HSE06": 3, "r²SCAN": -15, "PBEsol": 8}}, "VASP's_error_in_b_in_HSE06_percent": -1}}, "¹⁷O": {"I": "5/2", "γ/2π_MHz/T": -5.774, "Q_barn": -0.0256, "natural_abundance_percent": 0.038, "tests_on_radicals": {"with s-like spin": {"all_electron_a_in_HSE06_MHz": -275, "VASP's_error_percent": {"HSE06": 3, "r²SCAN": 15, "PBEsol": 6}}, "with pure p spin": {"all_electron_a_in_HSE06_MHz": -58.8, "VASP's_error_percent": {"HSE06": 5, "r²SCAN": 69, "PBEsol": 19}}, "VASP's_error_in_b_in_HSE06_percent": 2}}}, "about_the_shells": "No symmetry was imposed on the runs. The approximate point group has those of the crystal's operations that keep the nearby atoms within 0.07 Å (0.2 Å in a flexible network, if its bonds match), and the main spins and their couplings within 15%, in HSE06 or on a mesh if one was run. Spins and tensors are averaged over it, since the supercell and its k-point often have less symmetry than the defect. Where they split like nuclei by more than that, the group found is too low. A shell is the nuclei of one element that lie about as far from the defect's middle and whose principal values match within about 5% of the largest, by symmetry or by chance. Its values are their mean, and its place, neighbours and axis are those of one of them. Only the defect's own atoms, those with the most spin and the most strongly coupled are given, and none that lies nearly as close to the defect's image in the next cell. The values are for one frozen structure, whose spin can be gathered on fewer atoms than ESR finds. A real centre that hops or tunnels between like distortions shows their average, and one on another of the host's sites may differ.", "approximate_point_group": "C1", "shells": [{"nucleus": "³¹P", "count": 1, "role": "the defect's own and the one with the most spin in HSE06", "place_Å": "-1.30 -0.23 -0.13", "neighbours": "3 N at 1.64 to 1.65 Å", "spin_on_each_atom": {"HSE06": 0.534, "DD-PBE0": 0.54, "r²SCAN": 0.527, "PBEsol": 0.5}, "spin_in_its_sphere_in_HSE06": {"s": 0.086, "p": 0.232, "d": 0.033}, "isotropic_a_MHz": {"HSE06": 1827, "DD-PBE0": 1845, "r²SCAN": 1894, "PBEsol": 1756}, "axial_b_MHz": {"HSE06": 180, "DD-PBE0": 184, "r²SCAN": 174, "PBEsol": 158}, "principal_values_in_HSE06_MHz": [2186, 1650, 1645], "axis_of_b_in_HSE06": "0.98 0.16 0.12"}, {"nucleus": "¹⁹F", "count": 1, "role": "the defect's own", "place_Å": "1.50 0.29 0.20", "from_the_nearest_atom_with_the_most_spin_Å": 2.86, "neighbours": "1 Si at 1.60 Å", "spin_on_each_atom": {"HSE06": 0.001, "DD-PBE0": 0.001, "r²SCAN": 0.001, "PBEsol": 0.002}, "isotropic_a_MHz": {"HSE06": 3.38, "DD-PBE0": 2.2, "r²SCAN": 4.74, "PBEsol": 9.67}, "core's_part_of_a_in_HSE06_MHz": 0.38, "axial_b_MHz": {"HSE06": 1.15, "DD-PBE0": 1.12, "r²SCAN": 1.1, "PBEsol": 1.28}, "principal_values_in_HSE06_MHz": [5.68, 2.24, 2.2], "axis_of_b_in_HSE06": "1.00 0.04 0.09"}, {"nucleus": "¹⁴N", "count": 1, "place_Å": "-0.72 -0.20 -1.68", "from_the_nearest_atom_with_the_most_spin_Å": 1.65, "neighbours": "1 P at 1.65 Å and 2 Si at 1.77 to 1.78 Å", "spin_on_each_atom": {"HSE06": 0.134, "DD-PBE0": 0.133, "r²SCAN": 0.134, "PBEsol": 0.137}, "spin_in_its_sphere_in_HSE06": {"s": 0.007, "p": 0.091}, "isotropic_a_MHz": {"HSE06": 16.8, "DD-PBE0": 17.1, "r²SCAN": 20.6, "PBEsol": 16.0}, "core's_part_of_a_in_HSE06_MHz": -7.25, "axial_b_MHz": {"HSE06": 7.63, "DD-PBE0": 7.64, "r²SCAN": 7.72, "PBEsol": 7.32}, "principal_values_in_HSE06_MHz": [32.1, 9.31, 9.05], "axis_of_b_in_HSE06": "0.86 0.27 -0.43", "quadrupole_coupling_eQVzz/h_MHz": {"HSE06": -2.74, "DD-PBE0": -2.78, "r²SCAN": -2.66, "PBEsol": -2.55}, "η_in_HSE06": 0.7}, {"nucleus": "¹⁴N", "count": 1, "place_Å": "-1.16 1.17 0.70", "from_the_nearest_atom_with_the_most_spin_Å": 1.64, "neighbours": "1 P at 1.64 Å and 2 Si at 1.76 to 1.78 Å", "spin_on_each_atom": {"HSE06": 0.133, "DD-PBE0": 0.133, "r²SCAN": 0.135, "PBEsol": 0.135}, "spin_in_its_sphere_in_HSE06": {"s": 0.007, "p": 0.092}, "isotropic_a_MHz": {"HSE06": 14.8, "DD-PBE0": 15.2, "r²SCAN": 18.4, "PBEsol": 13.5}, "core's_part_of_a_in_HSE06_MHz": -7.46, "axial_b_MHz": {"HSE06": 7.73, "DD-PBE0": 7.75, "r²SCAN": 7.95, "PBEsol": 7.4}, "principal_values_in_HSE06_MHz": [30.3, 7.24, 6.93], "axis_of_b_in_HSE06": "0.82 0.47 0.33", "quadrupole_coupling_eQVzz/h_MHz": {"HSE06": -2.61, "DD-PBE0": -2.64, "r²SCAN": -2.51, "PBEsol": -2.41}, "η_in_HSE06": 0.68}, {"nucleus": "¹⁴N", "count": 1, "place_Å": "-0.74 -1.54 0.68", "from_the_nearest_atom_with_the_most_spin_Å": 1.64, "neighbours": "1 P at 1.64 Å and 2 Si at 1.76 to 1.77 Å", "spin_on_each_atom": {"HSE06": 0.099, "DD-PBE0": 0.098, "r²SCAN": 0.099, "PBEsol": 0.1}, "spin_in_its_sphere_in_HSE06": {"s": 0.006, "p": 0.065}, "isotropic_a_MHz": {"HSE06": 15.4, "DD-PBE0": 15.6, "r²SCAN": 18.4, "PBEsol": 14.8}, "core's_part_of_a_in_HSE06_MHz": -5.17, "axial_b_MHz": {"HSE06": 5.65, "DD-PBE0": 5.66, "r²SCAN": 5.74, "PBEsol": 5.4}, "principal_values_in_HSE06_MHz": [26.7, 9.88, 9.55], "axis_of_b_in_HSE06": "0.91 -0.40 0.12", "quadrupole_coupling_eQVzz/h_MHz": {"HSE06": -2.71, "DD-PBE0": -2.74, "r²SCAN": -2.63, "PBEsol": -2.52}, "η_in_HSE06": 0.68}, {"nucleus": "²⁹Si", "count": 1, "place_Å": "-0.23 -1.68 2.35", "from_the_nearest_atom_with_the_most_spin_Å": 3.07, "neighbours": "1 O at 1.61 Å and 3 N at 1.71 to 1.76 Å", "spin_on_each_atom": {"HSE06": 0.008, "DD-PBE0": 0.008, "r²SCAN": 0.008, "PBEsol": 0.009}, "spin_in_its_sphere_in_HSE06": {"s": 0.001, "p": 0.002, "d": 0.002}, "isotropic_a_MHz": {"HSE06": -10.3, "DD-PBE0": -9.88, "r²SCAN": -10.7, "PBEsol": -12.2}, "axial_b_MHz": {"HSE06": -1.23, "DD-PBE0": -1.22, "r²SCAN": -1.27, "PBEsol": -1.27}, "principal_values_in_HSE06_MHz": [-12.7, -9.23, -8.82], "axis_of_b_in_HSE06": "-0.15 0.15 0.98"}, {"nucleus": "¹⁷O", "count": 1, "place_Å": "-3.12 -2.57 0.18", "from_the_nearest_atom_with_the_most_spin_Å": 2.98, "neighbours": "2 Si at 1.61 to 1.63 Å", "spin_on_each_atom": {"HSE06": 0.028, "DD-PBE0": 0.027, "r²SCAN": 0.029, "PBEsol": 0.03}, "spin_in_its_sphere_in_HSE06": {"s": 0.001, "p": 0.011}, "isotropic_a_MHz": {"HSE06": -4.59, "DD-PBE0": -4.62, "r²SCAN": -6.83, "PBEsol": -4.47}, "core's_part_of_a_in_HSE06_MHz": 1.88, "axial_b_MHz": {"HSE06": -2.63, "DD-PBE0": -2.6, "r²SCAN": -2.97, "PBEsol": -2.8}, "principal_values_in_HSE06_MHz": [-9.85, -2.07, -1.86], "axis_of_b_in_HSE06": "0.09 0.91 -0.41", "quadrupole_coupling_eQVzz/h_MHz": {"HSE06": -5.21, "DD-PBE0": -5.24, "r²SCAN": -4.97, "PBEsol": -4.88}, "η_in_HSE06": 0.08}, {"nucleus": "¹⁷O", "count": 1, "place_Å": "1.34 -2.01 2.48", "from_the_nearest_atom_with_the_most_spin_Å": 4.11, "neighbours": "2 Si at 1.61 to 1.63 Å", "spin_on_each_atom": {"HSE06": 0.006, "DD-PBE0": 0.006, "r²SCAN": 0.007, "PBEsol": 0.008}, "spin_in_its_sphere_in_HSE06": {"p": 0.004}, "isotropic_a_MHz": {"HSE06": -3.83, "DD-PBE0": -3.78, "r²SCAN": -4.52, "PBEsol": -4.17}, "core's_part_of_a_in_HSE06_MHz": 0.72, "axial_b_MHz": {"HSE06": -1.04, "DD-PBE0": -1.0, "r²SCAN": -1.15, "PBEsol": -1.21}, "principal_values_in_HSE06_MHz": [-5.9, -2.83, -2.76], "axis_of_b_in_HSE06": "0.52 -0.08 0.85", "quadrupole_coupling_eQVzz/h_MHz": {"HSE06": -5.55, "DD-PBE0": -5.59, "r²SCAN": -5.29, "PBEsol": -5.22}, "η_in_HSE06": 0.09}], "agreement_between_methods": {"about": "Each is against HSE06. The overlap is 1 − Σ|s − s′|/Σ(|s| + |s′|) over all atoms, and is 1 where their spins are the same. The counts and the mean are over the shells above that have a principal value of 5 MHz or more in HSE06, and the mean is of the changes' sizes, in the principal value whose axis lies nearest to that of HSE06's largest.", "DD-PBE0": {"overlap_of_the_atoms'_spins": 0.99, "shells_with_the_same_sign_of_a": "8 of 8", "same_strongest_shell": true, "mean_change_in_the_largest_principal_value_percent": 4}, "r²SCAN": {"overlap_of_the_atoms'_spins": 0.99, "shells_with_the_same_sign_of_a": "8 of 8", "same_strongest_shell": true, "mean_change_in_the_largest_principal_value_percent": 14}, "PBEsol": {"overlap_of_the_atoms'_spins": 0.97, "shells_with_the_same_sign_of_a": "8 of 8", "same_strongest_shell": true, "mean_change_in_the_largest_principal_value_percent": 21}}, "host_crystal": {"space_group": "Cmc2_1", "primitive_cell_Å": ["0.0000 0.0000 4.8559", "4.4423 2.7505 0.0000", "-4.4423 2.7505 0.0000"], "supercell_matrix": [[-2, 2, 1], [-2, -2, -1], [0, -2, 1]], "nearest_image_Å": 13.5}, "run_times": ["a rough start in PBEsol or PBEsol+U, an HSE06 relaxation, and the couplings in HSE06 and then in the three other methods, in VASP (160 atoms): 3,860 s on 16 vCPUs (AMD EPYC)."]}